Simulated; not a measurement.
{"formula": "V3S", "space_group": "I-42m", "property": "lattice thermal conductivity", "of": {"temperature_K": 600}, "method": {"name": "the phonons' Boltzmann equation with three-phonon, four-phonon and isotope scattering but none by electrons, and wave-like tunnelling between branches, on forces from r²SCAN", "program": "The DFT code, phono3py 4.13 and FourPhonon 1.3, with our own scripts for the force constants", "known_error": "In our test on six metals, against the lattice's part in published calculations that have the electrons' scattering, three came within 15% and three were about 2 to 4 times too high, and four carbides and nitrides that we checked for their high values were 4 to 9 times too high."}, "notes": ["The conductivity is a mean over directions, for the perfect lattice as it is at 0 K, whether or not that survives to this temperature.", "The force constants were fitted to the forces in 86 randomly displaced supercells, without the long-range forces of Born charges, which need a gap.", "In r²SCAN the crystal has no gap, or one of under 0.1 eV. Heat that electrons carry, which is most of a good metal's, is left out, and so is their scattering of phonons. In our test, InAs, InSb and black phosphorus, whose calculated gaps are under 0.1 eV, came within 13% of their measured conductivities. Cu, TiC and θ-TaN came within 15% of the lattice's part in published calculations that have that scattering, but W was 4 times as high. Al was about 2 to 3.5 times as high as published even without it. TiN, HfN, TaC and NbC, which were checked for their high values, were 4 to 9 times as high as published lattice parts.", "The strongest bonds set the cubic forces' share, which says little of a loosely held atom.", "The carriers' medians are weighted by the heat that each mode carries, and that of the free path needn't be the product of the other two. These medians follow whichever modes still carry the heat, so more scattering can raise them.", "Branches are counted from the lowest at each wavevector.", "The phonons' mesh has 450 wavevectors, and a listed mode's share of the heat is that of all its equivalent wavevectors together. The modes nearest Γ also stand for the longer waves that the mesh misses, so their shares, and those of the lowest frequencies, depend on the mesh.", "Tunnelling between branches is in the conductivity, and is left out of the shares of the heat and of the medians. Tunnelling isn't calculated again for any figure in grains, with one isotope or without four-phonon scattering.", "The grains' walls are taken to scatter every phonon.", "The heat capacity and the diffusivity too are the vibrations' alone.", "The supercells' electrons are smeared by 0.2 eV, which weakens any anomaly that comes from the Fermi surface.", "Wavevectors q are in the reciprocal axes of the conventional cell.", "The remaining notes are on the crystal's structure and ground state.", "A real form can lie above another if it is made at high pressure or temperature. DFT can also misrank two forms, as r²SCAN puts rutile above anatase, and hcp Co above bcc."], "values": {"conductivity_W_per_m_K": 5.2, "conductivity_by_axis_W_per_m_K": {"a": 4.9, "b": 4.9, "c": 5.9}, "isotopically_pure_conductivity_W_per_m_K": 5.2, "conductivity_in_100_nm_grains_W_per_m_K": 3.8, "lattice_thermal_diffusivity_mm2_per_s": 1.6, "isochoric_heat_capacity_MJ_per_m3_K": 3.2, "heat_carriers": {"median_free_path_nm": 30, "median_speed_km_per_s": 3.9, "median_lifetime_ps": 5.8, "percent_of_heat_capacity_that_carries_half_the_heat": 0.49}, "frequency_below_which_heat_is_carried_cm-1": {"50%": 80, "90%": 180}, "percent_of_heat_by_frequency_cm-1": {"0 to 50": 28, "50 to 75": 15, "75 to 100": 25, "100 to 125": 11, "125 to 150": 6, "150 to 175": 5, "175 to 200": 4, "200 to 225": 2, "225 to 250": 2, "over 250": 3}, "percent_of_heat_by_branch": {"1": 22, "2": 23, "3": 11, "4": 26, "5": 1, "6": 1, "7 to 48": 15}, "modes_that_carry_the_most_heat": [{"branch": 4, "at": "q = (1/5, 0, 1/9)", "equivalent_wavevectors": 8, "frequency_cm-1": 81, "speed_km_per_s": 7.2, "lifetime_ps": 11, "percent_of_heat": 7.0}, {"branch": 3, "at": "q = (1/5, 0, 0)", "equivalent_wavevectors": 4, "frequency_cm-1": 50, "speed_km_per_s": 6.9, "lifetime_ps": 16, "percent_of_heat": 4.9}, {"branch": 1, "at": "q = (1/5, 0, 0)", "equivalent_wavevectors": 4, "frequency_cm-1": 28, "speed_km_per_s": 4.0, "lifetime_ps": 46, "percent_of_heat": 4.8}, {"branch": 4, "at": "q = (1/5, 1/5, 1/9)", "equivalent_wavevectors": 8, "frequency_cm-1": 96, "speed_km_per_s": 6.9, "lifetime_ps": 7.9, "percent_of_heat": 4.2}, {"branch": 2, "at": "q = (1/5, 0, 1/9)", "equivalent_wavevectors": 8, "frequency_cm-1": 46, "speed_km_per_s": 4.2, "lifetime_ps": 15, "percent_of_heat": 3.4}, {"branch": 2, "at": "q = (1/5, 0, 0)", "equivalent_wavevectors": 4, "frequency_cm-1": 33, "speed_km_per_s": 4.5, "lifetime_ps": 23, "percent_of_heat": 3.2}, {"branch": 4, "at": "q = (0, 0, 1/9)", "equivalent_wavevectors": 2, "frequency_cm-1": 65, "speed_km_per_s": 7.7, "lifetime_ps": 14, "percent_of_heat": 3.2}, {"branch": 2, "at": "q = (1/5, 1/5, 0)", "equivalent_wavevectors": 4, "frequency_cm-1": 40, "speed_km_per_s": 4.0, "lifetime_ps": 26, "percent_of_heat": 2.4}], "heat_capacity_weighted_anharmonic_linewidth_percent_of_frequency": 1.9, "cubic_forces_at_classical_thermal_displacements_percent_of_harmonic": 21, "four_phonon_percent_of_heat_carrying_phonons_scattering": 6, "tunnelling_percent_of_conductivity": 9}, "structure": {"cell": {"a": 9.399, "c": 4.523}, "sites": [["V", "8f", 0.3578, 0, 0], ["V", "8i", 0.0914, 0.0914, 0.2381], ["V", "8i", 0.2001, 0.2001, 0.7403], ["S", "8g", 0.2882, 0, 0.5]], "relaxed_in": "r²SCAN", "starting_structure": "a measured one from the Crystallography Open Database"}, "ground_state": {"method": "r²SCAN", "program": "dft", "energy_above_hull_meV_per_atom": 43, "magnetic_order": "none"}, "notes_on_the_results": {"notes": ["The conductivity would be 6% higher without four-phonon scattering, and unchanged in the relaxation-time approximation.", "Our own correction for the longest sound waves, which phono3py's mesh samples poorly, gives 15% of the conductivity.", "A separate calculation of its harmonic spectrum, by frozen waves, found no imaginary mode at its own wavevectors.", "The remaining notes are on the crystal's structure and ground state.", "Another structure of this formula, one from the Materials Project in space group P4_2/nbc, lies 12 meV per atom below the crystal."]}, "run_times": {"this_property": ["Drawing of randomly displaced supercells: 3 s on 4 vCPUs (Intel Xeon).", "r²SCAN single point, 90 runs: from 24 s (48 atoms, 3×3×3 k-mesh) to 3.5 min (80 atoms, 4×4×4 k-mesh) on 16 vCPUs (AMD EPYC), summing to 89 min.", "phono3py and FourPhonon, phonon Boltzmann transport with three-phonon scattering and randomly sampled four-phonon processes, after a fit of force constants to given forces (16 atoms, 450 three-phonon q-points): 2.9 min on 16 vCPUs (AMD EPYC).", "Together these used 25 vCPU-hours."]}}